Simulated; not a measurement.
{"formula": "C8H12Cl2CuN6", "space_group": "P2_1/c", "property": "band gap and magnetic moments under pressure", "method": {"name": "r²SCAN+rVV10, from cells of slightly less and more volume with the shape and atoms relaxed, at 0 K", "program": "dft", "known_error": "In our tests of r²SCAN on nine mostly stiff crystals without moments, the gap's dE/d ln V was on average 1.0 eV from the measured one and its dE/dP 7 meV per GPa, though a soft crystal's error per GPa can be many times that, and those tests say nothing of a magnet's slopes."}, "notes": ["The remaining notes are on the crystal's structure and ground state.", "r²SCAN binds monovalent Cu in halides too weakly against divalent Cu and the metal, by 0.3 to 0.5 eV for each Cu atom in our tests against measurement. So it makes the real CuCl, CuBr and CuI unstable, and halides with less Cu too stable.", "Without a U, the gap in r²SCAN+rVV10 of a compound with moments on an open d shell can be several times too narrow.", "r²SCAN+rVV10 can choose the wrong magnetic order, or give one to a crystal that really has none."], "caution": "The crystal's structure or ground state is in some doubt; see the notes after the results.", "structure": {"cell": {"a": 7.528, "b": 9.322, "c": 8.795, "beta": 97.04}, "sites": [["Cu", "2a", 0, 0, 0], ["C", "4e", 0.0138, 0.2246, 0.3194], ["C", "4e", 0.2736, 0.1995, 0.901], ["C", "4e", 0.4498, 0.0999, 0.3043], ["C", "4e", 0.4849, 0.524, 0.9166], ["N", "4e", 0.1012, 0.1668, 0.9], ["N", "4e", 0.122, 0.128, 0.2716], ["N", "4e", 0.2872, 0.1784, 0.3251], ["H", "4e", 0.1294, 0.719, 0.2061], ["H", "4e", 0.3873, 0.138, 0.9512], ["H", "4e", 0.3744, 0.6009, 0.8988], ["H", "4e", 0.3956, 0.079, 0.6137], ["H", "4e", 0.4343, 0.0598, 0.1873], ["H", "4e", 0.4416, 0.6781, 0.1809], ["Cl", "4e", 0.2652, 0.6237, 0.4925]], "relaxed_in": "r²SCAN+rVV10", "starting_structure": "a measured one from the Crystallography Open Database"}, "values": {"gap_slope_with_pressure_meV_per_GPa": null, "gap_slope_with_log_volume_eV": null, "least_direct_gap_slope_with_log_volume_eV": null, "log_moment_slope_with_log_volume": null, "hydrostatic_bulk_modulus_GPa": null}, "ground_state": {"method": "r²SCAN+rVV10", "program": "dft", "energy_above_hull_meV_per_atom": 230, "band_gap_eV": 1.6, "magnetic_order": "ferromagnetic", "kind_of_order_is_decided_in_this_method": false}, "notes_on_the_results": {"notes": ["Under pressure the structure rearranges, with atoms moving by up to 0.16 Å, so the numbers that follow may be far off, and don't count as results. With 2% less and more volume (steps of 0.02 in ln V), and the shape and atoms relaxed, in the same magnetic order, the pressure changes by +0.24 and −0.29 GPa, which is a bulk modulus of 13.4 GPa. Each 1% of volume changes a by −0.06%, b by 0.19% and c by 0.83%, and the angles too. The r²SCAN+rVV10 gap changes by +3 meV when squeezed and by −4 meV when stretched, so dE/d ln V is −0.17 eV and dE/dP is 12.7 meV per GPa. The least direct gap changes by −30 meV when squeezed and by +53 meV when stretched. Those make no single slope. The squeezed side alone gives a dE/d ln V of 1.51 eV and the stretched side 2.67, and neither counts as a result. The moments are too weak for a slope, at 0.040 μB per atom. From the squeezed cell to the stretched one, the integral of the spin density's size is 0.040, 0.040 and 0.040 μB per atom.", "The remaining notes are on the crystal's structure and ground state.", "The magnetic order is undecided, since the lowest states are too close to rank with confidence.", "The gap depends on the order: in r²SCAN+rVV10 and on the same k-points, another state, with opposed spins and no net moment, has a gap that is 0.07 eV wider."]}, "run_times": {"this_property": ["r²SCAN+rVV10 relaxation in a fixed cell, 9 runs (58 atoms, 60 k-points, spin-polarised): from 34 s (1 step) to 2.6 min (8 steps) on 16 vCPUs, summing to 17 min.", "r²SCAN+rVV10 single point with band energies, 3 runs (58 atoms, 60 k-points, spin-polarised): from 47 s to 58 s (both of those: bands at 46 k-points) on 16 vCPUs (AMD EPYC), summing to 2.7 min.", "Together these used 5.4 vCPU-hours."]}}